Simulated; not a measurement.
{"formula": "Ba3Zn4Al4", "space_group": "I-43m", "property": "plasma frequency and Fermi velocity", "method": {"name": "r²SCAN", "program": "The DFT code and BoltzTraP2 26.3.1", "known_error": "In our tests on 28 metals, its plasma frequencies missed the measured ones by 13% in the median and were mostly too high, most of all in the magnets Fe and FeSn, at 1.7 and 2.6 times the measured."}, "notes": ["BoltzTraP2 interpolated the bands from 35 irreducible k-points. The sums over the Fermi surface are at 300 K, without spin–orbit coupling. The plasma frequency is Drude's, unscreened. All electrons are taken to have one mean free path λ, which isn't calculated. Correlations that make electrons heavier are left out."], "values": {"plasma_frequency_eV": 3.48, "rms_fermi_velocity_1e5_m_per_s": 4.93, "resistivity_times_mean_free_path_1e-16_ohm_m2": 21.1}, "structure": {"cell": {"a": 8.216}, "sites": [["Ba", "6b", 0, 0.5, 0.5], ["Zn", "8c", 0.182, 0.182, 0.182], ["Al", "8c", 0.3648, 0.3648, 0.3648]], "relaxed_in": "r²SCAN", "starting_structure": "a calculated one from the Alexandria database"}, "ground_state": {"method": "r²SCAN", "program": "dft", "energy_above_hull_meV_per_atom": 52, "magnetic_order": "none"}, "notes_on_the_results": {"notes": ["On their own k-mesh, these sums have 0.48 states per eV and atom at the Fermi level."]}, "run_times": {"this_property": ["r²SCAN single point with band energies, 2 runs (11 atoms, 6×6×6 k-mesh): 15 s (bands at 20 k-points) and 17 s (bands at 35 k-points) on 4 vCPUs (AMD EPYC).", "r²SCAN single point with band energies (11 atoms, 6×6×6 k-mesh, bands at 320 k-points): 32 s on 16 vCPUs (AMD EPYC).", "BoltzTraP2, band interpolation and Boltzmann transport, 2 runs (11 atoms, 5 bands): 5 s (20 irreducible k-points) and 5 s (35 irreducible k-points) on 4 vCPUs (Intel Xeon).", "Together these used 11 vCPU-minutes."]}}